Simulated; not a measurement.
{"formula": "CsBaPuO4", "space_group": "I4mm", "property": "magnetic ground state among collinear orders", "method": {"name": "r²SCAN+U (U = 1 eV on Pu)", "program": "dft", "known_error": "Our tests don't give its error for the magnetic order of a compound of Np or Pu, and it can choose the wrong order, or give one to a crystal that really has none."}, "notes": ["The moments are spins alone, and a site's is that within a sphere whose radius is about 0.4 of its atom's shortest bond.", "A label such as O1 counts that element's sites, in the structure's order.", "The values with spin–orbit coupling rest on a further run, with no atom moved and the spins started along c. All the others leave it out. A small change in an actinide's spin doesn't show that the coupling matters little.", "The moments on plutonium are the spins alone, without the orbital moment, which opposes the spin and is usually as large or larger. The real moments on plutonium, and their order, may be quite different, or they may vanish."], "caution": "Some of these results are doubtful; see the notes after them.", "structure": {"cell": {"a": 4.465, "c": 13.712}, "sites": [["Cs", "2a", 0, 0, 0], ["Ba", "2a", 0, 0, 0.2892], ["Pu", "2a", 0, 0, 0.6497], ["O", "2a", 0, 0, 0.5047], ["O", "2a", 0, 0, 0.795], ["O", "4b", 0, 0.5, 0.1657]], "relaxed_in": "r²SCAN+U (U = 1 eV on Pu)", "starting_structure": "a calculated one from the Alexandria database"}, "values": {"magnetic_order": "antiferromagnetic", "kind_of_order_is_decided_in_this_method": true, "net_moment_μB_per_formula_unit": 0.0, "site_moments_μB": {"Pu": [2.73, -2.73], "O1": [0.13, -0.13], "O2": [0.14, -0.14], "O3": [0.04, -0.04, 0.0]}, "with_spin_orbit": {"sizes_of_spin_moments_μB": {"Pu": 2.55}}, "without_it_on_the_same_k_points": {"sizes_of_spin_moments_μB": {"Pu": 2.73}}, "list_of_orders": [{"order": "spins opposed in half of the Pu–Pu pairs at 4.46 Å, all at 6.34 Å and half at 7.54 Å", "energy_meV_per_magnetic_atom": -1.2}, {"order": "the ground state's order (spins opposed in half of the Pu–Pu pairs at 4.46 Å, all at 6.34 Å and none at 7.54 Å)", "energy_meV_per_magnetic_atom": -1.0}, {"order": "spins opposed in half of the Pu–Pu pairs at 4.46 Å, all at 6.34 Å and all at 7.54 Å", "energy_meV_per_magnetic_atom": -1.0}, {"order": "spins opposed in half of the Pu–Pu pairs at 4.46 Å, none at 6.34 Å and all at 7.54 Å", "energy_meV_per_magnetic_atom": -0.1}, {"order": "parallel spins", "energy_meV_per_magnetic_atom": 0}, {"order": "spins opposed in all of the Pu–Pu pairs at 4.46 Å, none at 6.34 Å and all at 7.54 Å", "energy_meV_per_magnetic_atom": 0.6}]}, "ground_state": {"method": "r²SCAN+U", "program": "dft", "energy_above_hull_meV_per_atom": 19}, "notes_on_the_results": {"notes": ["By their coarse meshes of k-points, the list's energies can be several meV off.", "Spins are opposed in half of the Pu–Pu pairs at 4.46 Å and in all at 6.31 Å. The spins form alternating (101) layers, 4.2 Å apart. The pairs that O bridges at over 140° are Pu–O–Pu at 4.46 Å (169°), half opposed.", "This is the lowest state found from nine collinear starts. The list's distances and energies, per Pu, are from rougher runs with fewer k-points, on the structure relaxed from parallel spins. With the two compared states relaxed and with the full k-points, this state lies 1.5 meV per Pu below parallel spins. The list leaves out further states, from 0.0 up.", "An order of the f orbitals strains the crystal by up to 0.4% and shifts atoms by up to 0.04 Å, which is averaged out in the structure that is given.", "The electrons with a U may settle in several states, and this is the lowest that a search found in this cell. The orbitals with a U have less symmetry than the starting structure, and the atoms were free to follow. A run that starts from free atoms' orbitals, with high parallel spins, ends instead in a metal. That lies 51 meV per atom above the lowest state that a search of the orbitals finds, with both on a starting guess that a learned potential had relaxed and DFT hadn't."]}}